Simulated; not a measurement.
{"property": "core-level binding energies and their shifts (XPS)", "surface": "hydroxylated monoclinic HfO₂(001), with 7.6 bridging OH per nm²", "species": "H2O (water), adsorbed whole. Its O is bonded to 1 Hf of the surface. It donates 2 hydrogen bonds.", "structure_from": "r²SCAN+rVV10 in our DFT code relaxed it, after a search with a learned potential. It's the lowest structure found in which the adsorbate stays whole, and its reactions, which may lead lower, weren't searched for. In that functional it lies at -1.01 eV from the clean slab and the free adsorbate.", "series": ["Core levels after adsorption of the hydrides of C, N, O and F on hydroxylated monoclinic HfO₂(001), with 7.6 bridging OH per nm², changing the element", "Core levels after adsorption of water and the alcohols, ROH, on hydroxylated monoclinic HfO₂(001), with 7.6 bridging OH per nm², changing the group R", "Core levels after adsorption of OHx on hydroxylated monoclinic HfO₂(001), with 7.6 bridging OH per nm², changing the number of H", "Core levels after adsorption of oxidants on hydroxylated monoclinic HfO₂(001), with 7.6 bridging OH per nm², changing the oxidant", "Core levels after adsorption of H2O on hydroxylated HfO₂, changing its form and face", "Core levels after adsorption of H2O on monoclinic HfO₂(001), changing how the surface is ended"], "slab": "The slab was cut from the bulk crystal, with 4 trilayers, of which the lowest is held. Water was split on it, at places that were sought with the learned potential PET-MAD and ranked in r²SCAN+rVV10. Its back has the same ending, which is held too. Here its cell has 18 H, 73 O and 32 Hf in all, on 1.06 nm², which makes 0.95 of the added species per nm².", "definition": "A binding energy is the energy that takes one electron out of that atom's core shell, with the other electrons relaxed and the nuclei held, as in the main line of an X-ray photoelectron spectrum (XPS). It counts from the clean face's vacuum level, with the substrate's own lines held where they are on the clean face, as spectra are aligned in practice. A measured spectrum counts from the sample's Fermi level, and so lies several eV lower, so it's the distances between the lines here, the substrate's included, that compare with one. A shift is this line less the other, so that a positive one is a higher binding energy. Its initial-state part is the change in the depth of the shell's Kohn–Sham level without a hole, and its final-state part is the rest, which is negative where the hole is better screened. Satellites, multiplets and vibrations are left out.", "method": "Plane-wave PAW DFT in VASP 6.6.1, in r²SCAN, HSE06 and PBEsol, all on that one structure, with a cutoff of 450 eV, real-space projectors, Gaussian smearing of 0.05 eV, the Γ point, and the Coulomb kernel cut off across the vacuum. The PAW files are H, O and Hf_sv_GW. Each energy is the difference of two self-consistent total energies, with and without the hole (ΔSCF). The hole is spherical and has no spin, and the rest of the core is frozen. The runs have no spin. The electron leaves the slab. Our own classical correction turns the thin slab, with a hole in every cell, into a thick solid with one hole. It treats the hole as a charge in a layered dielectric (after Komsa and Pasquarello, Phys. Rev. Lett. 110, 095505, 2013), whose permittivity is the slab's own answer to a field in r²SCAN. With a hole the bands' fillings are held, with few or no empty bands, so VASP's warnings of too few bands and of their order are expected. The energy is minimised until a step gains under 3 meV, or for at most 16 steps (twice, if those still gain over 30), in PBEsol from the ground state's orbitals, and then in each other functional from the last one's. That aims at the state which grows out of the ground state, though where the hole pulls an empty level down, electrons can drift into it. Charges are Bader's, from critic2, and count the hole's own. They're only a rough guide to a shift, since a hole makes its atom's basin swell, and the border between two atoms of one element moves easily. So a species' gain of Bader electrons overstates what the hole draws from the slab, most of all where its atom is bonded to the surface. A bond here is a distance within about 0.4 Å of the sum of two covalent radii.", "scale": "The calculation gives only differences, so each functional is made to match one measured line of each element, which no shift depends on: O 1s at 539.9 eV in H2O gas (as given by Ozaki et al., 2016); Hf 4f7/2 at 14.2 eV from the Fermi level in hafnium (as given by the X-Ray Data Booklet), with HSE06 made to match r²SCAN on HfCl4 gas instead. ", "known_errors": "Our lab check was on OH, water and small molecules on oxides, half of them on TiO₂. r²SCAN missed 14 measured shifts between two lines of one element in one sample by 0.30 eV on average, or 11% of their mean size (HSE06 by 0.31 eV and PBEsol by 0.29 eV), and by 1.1 at most, and had the right sign in 14 of the 14 of 0.2 eV or more. It missed 4 distances between lines of unlike elements by 0.34 eV on average, or 0.16% (HSE06 by 0.26 eV and PBEsol by 0.53 eV), and by 0.5 at most. That met our own marks. It had no case like this one, with such a species on this sort of substrate, so these values' errors may be larger. A transition metal's own line in a compound is less sure: r²SCAN missed 6 measured shifts of Ti, Cr, Fe and Co between gases by 0.45 eV on average, or 18% (HSE06 by 0.30 eV). The scale of Hf is set in a metallic crystal, and carries over to other materials less well. On such scales r²SCAN's binding energies of gases were off from measurements by -0.1 to +0.1 eV for Sn, -1.2 to -0.3 eV for Ti, -1.1 to -0.3 eV for Cr, +0.3 to +0.4 eV for Fe and +0.2 to +0.9 eV for Co (at most 0.3%), and no other element was tested. A distance between such a line and another element's has that error too, and shifts between like compounds should be surer. On the molecules by which we chose the PAW files, r²SCAN's shifts differed on average from those of all-electron PySCF, whose whole core relaxes, by 0.03 eV for O (2%; 8 molecules; 0.05 eV in the final-state part alone) and 0.04 eV for Hf (2%; 3 molecules; 0.25 eV in the final-state part alone). In tests on a few insulators and semiconductors, a line moved by 0.03 eV on average and 0.16 at most with the holes twice as far apart, at the same coverage (21 holes, in PBEsol); by 0.03 eV on average and 0.10 at most with a thicker slab (9 holes, in PBEsol); by 0.01 eV on average and 0.08 at most with a finer k-mesh (15 holes, in PBEsol); by 0.03 eV on average and 0.13 at most with a cutoff of 600 eV and exact projectors (9 holes, in r²SCAN). Between our thin slabs of one compound, the distance of the substrate's own lines from each other varies by up to about 0.4 eV (0.7 in SrTiO₃). No shift of a surface species from a free molecule was checked against measurements, and such a one also has the error of the face's vacuum level. The lines are for this coverage, and include the field of the species in the other cells. In three PBEsol tests outside metals, a quarter of the coverage moved a line by 0.14 to 0.37 eV, or 14 to 27% of the species' change to the vacuum level. A line also depends on its structure: bonds 0.02 Å shorter moved one molecule's Hf 4f by 0.22 eV.", "substrate": {"about": "Its own lines are of a hole on one atom near the clean slab's middle, which is only 5 Å under its outermost atoms, moved by their initial-state shifts to the mean of that element's atoms there.", "binding_energy_eV": {"Hf 4f7/2": {"r²SCAN": 21.39, "HSE06": 21.39, "PBEsol": 21.0}, "O 1s": {"r²SCAN": 535.3, "HSE06": 535.31, "PBEsol": 535.4}}, "standard_deviation_of_those_atoms'_levels_in_r²SCAN_eV": {"Hf": 0.03, "O": 0.16}, "electronic_permittivity_in_the_slab's_middle_in_r²SCAN": 4.3, "change_of_the_vacuum_level_from_the_clean_face's_in_r²SCAN_eV": -0.25}, "lines": [{"line": "O 1s", "atom": "O1", "which_is": "O in H2O, bonded to 2 H, and to Hf of the surface", "atoms_like_it_with_itself": 1, "bond_lengths_ang": {"H": [0.97, 0.98], "surface Hf": [2.34]}, "hydrogen_bonds": ["donated to O, 2.16 Å from the H", "donated to O, 2.18 Å from the H"], "height_over_the_clean_face's_outermost_heavy_atom_ang": 0.9, "binding_energy_eV": {"r²SCAN": 538.94, "HSE06": 538.97, "PBEsol": 538.79}, "shifts": [{"from": "the substrate's own line", "eV": {"r²SCAN": 3.64, "HSE06": 3.66, "PBEsol": 3.38}, "initial-state_part_in_r²SCAN_eV": 1.64, "final-state_part_in_r²SCAN_eV": 2.0}, {"from": "free H2O's O bonded to 2 H", "eV": {"r²SCAN": -0.96, "HSE06": -0.93, "PBEsol": -1.11}, "initial-state_part_in_r²SCAN_eV": 1.35, "final-state_part_in_r²SCAN_eV": -2.31}], "in_r²SCAN": {"bader_charge_without_and_with_the_hole_e": [-1.33, null], "species'_gain_of_bader_electrons_with_the_hole": 0.2, "correction_for_the_hole's_images_already_included_eV": 3.18}}, {"line": "Hf 4f7/2", "atom": "Hf2", "which_is": "surface Hf bonded to 6 O, and to O of the species", "atoms_like_it_with_itself": 1, "bond_lengths_ang": {"O": [1.98, 2.07, 2.12, 2.15, 2.18, 2.25], "species O": [2.34]}, "height_over_the_clean_face's_outermost_heavy_atom_ang": -1.1, "binding_energy_eV": {"r²SCAN": 21.5, "HSE06": 21.5, "PBEsol": 21.11}, "shifts": [{"from": "the substrate's own line", "eV": {"r²SCAN": 0.11, "HSE06": 0.11, "PBEsol": 0.1}, "initial-state_part_in_r²SCAN_eV": -0.14, "final-state_part_in_r²SCAN_eV": 0.25}], "in_r²SCAN": {"bader_charge_without_and_with_the_hole_e": [2.65, 2.8], "correction_for_the_hole's_images_already_included_eV": 2.9}}], "agreement_of_the_functionals": {"shifts_whose_sign_they_agree_on": 3, "shifts_whose_sign_they_disagree_on": 0, "their_mean_span": "0.15 eV, or 10% of the shifts' mean size"}, "clean_face's_top_atoms'_binding_energies_in_r²SCAN_eV": ["O bonded to H and 2 Hf, 0.0 Å deep: 536.45", "Hf bonded to 6 O, 1.2 Å deep: 21.38", "Hf bonded to 7 O, 1.5 Å deep: 21.54", "O bonded to 2 Hf, 0.3 Å deep: 534.67", "O bonded to 3 Hf, 1.7 Å deep: 535.20", "O bonded to 4 Hf, 2.8 Å deep: 535.68", "O bonded to H and 2 Hf, 0.7 Å deep: 536.60"], "structure": {"about": "In Å, with z along the outward normal. The atoms with lines are numbered, and the rest of the species and the slab's nearest atoms follow.", "cell_ang": [[10.179, 0.0, 0.0], [0.0, 10.368, 0.0], [0.0, 0.0, 22.0]], "atoms": ["O1 0.00 0.00 0.00", "Hf2 -0.85 -0.97 -1.95", "H 0.96 0.16 -0.03", "H -0.44 0.87 -0.05", "O -2.40 0.00 -1.18", "O 0.41 0.52 -2.65", "H 1.58 -1.56 -1.03", "O -1.40 -2.45 -3.37", "O -1.71 -2.59 -0.83", "O 2.82 0.06 -1.13", "O 0.97 -2.10 -1.57", "O -1.59 2.53 -0.87", "O -1.89 0.06 -3.67", "H -2.03 2.77 -0.04", "H -1.17 -3.21 -0.34", "H -3.52 -1.33 -1.19", "Hf 2.17 1.53 -2.36", "O 1.00 3.17 -1.55", "Hf -2.95 1.52 -2.33", "Hf -2.90 -3.64 -2.30", "Hf -0.31 1.15 -4.59", "O -4.15 -2.01 -1.56", "Hf -2.52 -1.46 -5.01", "H 3.97 1.94 -0.43", "O 3.43 2.59 -0.89"]}, "run_times": ["the ground state of a slab in VASP, in PBEsol and then r²SCAN and then HSE06, with its answer to a field (123 atoms): 2,205 s on 16 vCPUs (AMD EPYC).", "a core hole of a slab in VASP, in PBEsol and then r²SCAN and then HSE06, 2 runs (123 atoms): 1,178 to 1,779 s each on 16 vCPUs (AMD EPYC, Intel Xeon)."]}